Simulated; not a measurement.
{"subject": "A step of wet etching: the Si–N bond of SiF₃–N(SiH₃)₂, attacked in water by HF, with 1 further water molecule", "context": "The cluster is a free molecule that stands for one site of silicon nitride, with no lattice to hold it. The etchant is met in dilute HF. Clusters and etchants are crossed systematically, so this needn't be a workable etch, and one step's rate isn't a film's etch rate.", "cluster_smiles": "F[Si:1](F)(F)[N:2]([SiH3])[SiH3]", "etchant_smiles": "[FH:3]", "numbered_atoms": "1 is the centre, 2 leaves it, and 3 or an atom like it attacks. Protons on N, O, S and halogens are free to move, so the names are of the starting forms.", "total_charge": 0, "method": {"search": "A learned potential (OrbMol-v2), with a correction for the solvent that we fitted to DFT, searched at random for the complexes, intermediates and saddles, with protons passing directly or by way of the other molecules. It kept only paths on which the named etchant breaks the named bond, though a water may bind the centre too, and which leave the cluster's other bonds whole. So an attack by another of the molecules, on another bond or on a capping group may be faster. Most of that search ran on a quicker network that we taught to copy the potential, which then refined the lowest. All structures are closed shells, so no path by way of radicals, or of the solid's own electrons and holes, was searched.", "structures_and_vibrations": "B3LYP-D4 in PySCF, in a C-PCM continuum of water with SMD's radii (but at least 2 Å for metals), then converged the lowest candidates, followed each saddle downhill to both its ends by relaxations in short steps, and gave the vibrations, by differences of its forces. Its basis is def2-SVP on H to F, and def2-TZVP on heavier atoms without the main groups' f functions, with diffuse functions on N, chalcogens and halogens. Every structure, vibration and energy here is from DFT or beyond. ", "energies": "Final energies are single points by PySCF, in the def2-TZVPD basis with density fitting, in SMD's continuum of water at 25 °C, with SMD18's radii for Br and I and at least 2 Å for each metal. Elements past Kr have def2's scalar-relativistic core potentials, and there is no other relativity, no spin–orbit coupling and no counterpoise correction. The second continuum is C-PCM, with 1.2 times the van der Waals radii (1.32 Å for H, and at least 2.4 Å for metals) and no surface tensions. The values in a vacuum are on the same structures. There most ions with two or more negative charges don't bind their last electrons, which only the basis holds in. CCSD(T) is a composite estimate of its basis limit in a vacuum, with ωB97M-V's solvation energy added: Hartree–Fock in quadruple zeta, MP2's correlation extrapolated from triple and quadruple zeta (both by PySCF), and Psi4's DLPNO-CCSD(T) less its local MP2 in triple zeta, with its normal cut-offs, but for a tight one on pairs and looser ones on triples. The bases are jun-cc-pV(n+d)Z for H, B to F and Al to Cl, cc-pwCVnZ for the d block, and aug-cc-pwCVnZ less its highest diffuse shell for the heavier p block, with core potentials from Cu on. The d block's outer cores and the heavier p block's d shells are correlated, and other cores are frozen. On 14 small reactions of ours, the local approximation was 0.014 eV (0.6% of their mean size) from canonical CCSD(T) on average, and at most 0.04 eV (3%), and bound every complex a little too weakly.", "charges_and_bond_orders": "Charges, Wiberg's bond orders (both in intrinsic atomic orbitals) and frontier levels are ωB97M-V's in SMD. Atoms are numbered by their lines in that point's own structure, and angles are in degrees.", "free_energies": "A free energy adds to each method's energy the zero-point and thermal terms of a rigid rotor and harmonic oscillator, with Grimme's free-rotor entropy for soft modes, at 1 mol/L. Each state is the lowest arrangement that was found for it, with no symmetry number or entropy of conformers, so values are for one bond. Changes of conformer and of hydrogen bonds, the moves of protons away from an intermediate's centre or within the reactants' and products' complexes, and a metal's uptake of water are all taken to be fast.", "barriers_and_rates": "The barrier is the largest rise in free energy along the path, from the separate reactants, their complex, or any intermediate that is reached before that rise's top. B3LYP-D4, with estimated thermal terms, judges which minima off the path are so reached. But where such a minimum seemed deep enough to raise the barrier, and its way in lay within about 30 kJ/mol of that top, ωB97M-V at 25 °C settles it for all methods. Every method's barrier is along the path that is lowest by ωB97M-V, which needn't be its own lowest. Rates are Eyring's, with no tunnelling or recrossing. The continuum is that of pure water at 25 °C at every temperature, which is a rough stand-in for a hot or concentrated bath, and its own entropy is counted in the energy. Bringing molecules together costs a gas's entropy here, so a barrier from the separate reactants probably grows too fast with temperature, by roughly 15 kJ/mol in 100 K, and these rates give no reliable activation energy."}, "known_errors": "These calculations missed their check against measurements, in every method. On 31 measured rates of molecules in water, ωB97M-V's barriers are 13 kJ/mol (17%) off on average, which is over a hundredfold in rate. It orders 49 of 53 clearly different pairs of molecules' rates rightly, but its differences are about as far off as the measured ones are large. Against 19 etch rates of Si, Ge and their compounds, each taken as one site's barrier, it's 27 kJ/mol (30%) off, and orders only 16 of 21 clear pairs rightly, so it doesn't predict selectivities. Its 22 activation energies are 30 kJ/mol (51%) too low on average. No molecule tested an oxidation, fluoride's attack on Si, or any bond of Si or Ge but Si–O, and nothing tested HfO₂, ZrO₂, a low-k film or any III–V compound but AlN. For Si–N bonds, ωB97M-V's barriers are 38 kJ/mol (40%) too low on average against six etch rates of silicon nitride, and they wrongly make it faster than silica in dilute HF. In our own tests, three new searches in place of the one, with an earlier and less thorough way of following them up, moved 102 barriers by 4 kJ/mol (6%) on average, 13 of them by over 10, and by at most 26. Converging and vibrating the structures again in a triple-zeta basis on every atom moved 21 smaller cases' barriers by 1.2 kJ/mol (1.4%) on average, and by at most 4. The forces leave out the grid's response. Adding it, on a finer grid, moved 34 structures' free energies by 0.3 kJ/mol on average (0.4% of a typical barrier), and by at most 3.", "separate_reactants": {"about": "The zero of every level is the cluster alone at 1 mol/L, and the etchant together with its waters at 1 mol/L, each in the continuum.", "cluster": {"centre": "Si2", "centre's_charge": 2.08, "centre's_neighbours": [{"atoms": "Si2–N5", "group": "N(Si)(Si), which leaves", "length_ang": 1.675, "bond_order": 0.83, "charge": -1.36, "hydrogen_bonds_accepted": 0}, {"atoms": "Si2–F1", "group": "F", "length_ang": 1.591, "bond_order": 0.66, "charge": -0.56, "hydrogen_bonds_accepted": 0, "angle_from_the_leaving_atom": 114}, {"atoms": "Si2–F3", "group": "F", "length_ang": 1.592, "bond_order": 0.65, "charge": -0.56, "hydrogen_bonds_accepted": 0, "angle_from_the_leaving_atom": 110}, {"atoms": "Si2–F4", "group": "F", "length_ang": 1.592, "bond_order": 0.66, "charge": -0.56, "hydrogen_bonds_accepted": 0, "angle_from_the_leaving_atom": 114}], "highest_filled_eV": -10.519, "lowest_empty_eV": 0.73}, "etchant_with_its_waters": {"molecules": "HF + H₂O", "highest_filled_eV": -12.33}}, "mechanism": "associative: the centre takes a new group, and the bond breaks afterwards", "lowest_path_found": [{"point": "the reactants' complex", "molecules": "Si₃H₆NF₃ + HF + H₂O", "free_energy_at_25_C_kJ_per_mol": {"ωB97M-V": 26.7, "PBE0-D3(BJ)": 29.8, "r²SCAN-D4": 24.6, "LC-ωPBE-D3(BJ)": 29.7, "CCSD(T)": 30.7, "ωB97M-V in C-PCM": 31.7}, "energy_without_thermal_terms_by_ωB97M-V_kJ_per_mol": -18.0, "centre": "Si2", "centre's_charge": 2.06, "centre's_neighbours": [{"atoms": "Si2–N5", "group": "N(Si)(Si), which leaves", "length_ang": 1.677, "bond_order": 0.83, "charge": -1.35, "hydrogen_bonds_accepted": 0}, {"atoms": "Si2–F1", "group": "F", "length_ang": 1.587, "bond_order": 0.66, "charge": -0.56, "hydrogen_bonds_accepted": 0, "angle_from_the_leaving_atom": 114}, {"atoms": "Si2–F3", "group": "F", "length_ang": 1.592, "bond_order": 0.65, "charge": -0.57, "hydrogen_bonds_accepted": 0, "angle_from_the_leaving_atom": 115}, {"atoms": "Si2–F4", "group": "F", "length_ang": 1.599, "bond_order": 0.64, "charge": -0.57, "hydrogen_bonds_accepted": 0, "angle_from_the_leaving_atom": 111}]}, {"point": "saddle 1", "what": "Between the two ends of its descents, Si2–F8 forms and H16 moves from F8 to O9.", "unstable_mode_per_cm": "198i", "that_mode_mostly_changes": ["Si2–F8", "O9–H16", "F8–H16"], "free_energy_at_25_C_kJ_per_mol": {"ωB97M-V": 35.7, "PBE0-D3(BJ)": 40.9, "r²SCAN-D4": 30.4, "LC-ωPBE-D3(BJ)": 39.5, "CCSD(T)": 47.6, "ωB97M-V in C-PCM": 46.1}, "energy_without_thermal_terms_by_ωB97M-V_kJ_per_mol": -12.5, "centre": "Si2", "centre's_charge": 2.02, "centre's_neighbours": [{"atoms": "Si2–N5", "group": "N(Si)(Si), which leaves", "length_ang": 1.694, "bond_order": 0.8, "charge": -1.35, "hydrogen_bonds_accepted": 0}, {"atoms": "Si2–F1", "group": "F", "length_ang": 1.605, "bond_order": 0.64, "charge": -0.57, "hydrogen_bonds_accepted": 0, "angle_from_the_leaving_atom": 121}, {"atoms": "Si2–F3", "group": "F", "length_ang": 1.634, "bond_order": 0.58, "charge": -0.6, "hydrogen_bonds_accepted": 0, "angle_from_the_leaving_atom": 101}, {"atoms": "Si2–F4", "group": "F", "length_ang": 1.6, "bond_order": 0.64, "charge": -0.57, "hydrogen_bonds_accepted": 0, "angle_from_the_leaving_atom": 120}, {"atoms": "Si2–F8", "group": "FH", "length_ang": 2.185, "bond_order": 0.2, "charge": -0.53, "hydrogen_bonds_accepted": 0, "angle_from_the_leaving_atom": 85}], "other_changing_bonds": [{"atoms": "F8–H16", "length_ang": 1.117, "bond_order": 0.43}, {"atoms": "O9–H16", "length_ang": 1.234, "bond_order": 0.39}], "other_imaginary_modes_counted_as_real_per_cm": ["66i"]}, {"point": "intermediate 1", "what": "an adduct", "molecules": "Si₃H₆NF₄⁻ + H₃O⁺", "free_energy_at_25_C_kJ_per_mol": {"ωB97M-V": 28.3, "PBE0-D3(BJ)": 35.9, "r²SCAN-D4": 26.3, "LC-ωPBE-D3(BJ)": 33.0, "CCSD(T)": 39.7, "ωB97M-V in C-PCM": 51.7}, "energy_without_thermal_terms_by_ωB97M-V_kJ_per_mol": -29.9, "centre": "Si2", "centre's_charge": 2.0, "centre's_neighbours": [{"atoms": "Si2–N5", "group": "N(Si)(Si), which leaves", "length_ang": 1.727, "bond_order": 0.75, "charge": -1.34, "hydrogen_bonds_accepted": 0}, {"atoms": "Si2–F1", "group": "F", "length_ang": 1.633, "bond_order": 0.6, "charge": -0.59, "hydrogen_bonds_accepted": 0, "angle_from_the_leaving_atom": 122}, {"atoms": "Si2–F3", "group": "F", "length_ang": 1.683, "bond_order": 0.52, "charge": -0.62, "hydrogen_bonds_accepted": 0, "angle_from_the_leaving_atom": 94}, {"atoms": "Si2–F4", "group": "F", "length_ang": 1.629, "bond_order": 0.61, "charge": -0.59, "hydrogen_bonds_accepted": 0, "angle_from_the_leaving_atom": 122}, {"atoms": "Si2–F8", "group": "F", "length_ang": 1.786, "bond_order": 0.41, "charge": -0.56, "hydrogen_bonds_accepted": 1, "angle_from_the_leaving_atom": 91}]}, {"point": "saddle 2", "what": "Between the two ends of its descents, H17 moves from O9 to N5.", "unstable_mode_per_cm": "176i", "that_mode_mostly_changes": ["N5–H17"], "free_energy_at_25_C_kJ_per_mol": {"ωB97M-V": 59.8, "PBE0-D3(BJ)": 66.8, "r²SCAN-D4": 56.2, "LC-ωPBE-D3(BJ)": 63.5, "CCSD(T)": 71.7, "ωB97M-V in C-PCM": 78.7}, "energy_without_thermal_terms_by_ωB97M-V_kJ_per_mol": -2.7, "centre": "Si2", "centre's_charge": 2.0, "centre's_neighbours": [{"atoms": "Si2–N5", "group": "N(Si)(Si), which leaves", "length_ang": 1.756, "bond_order": 0.7, "charge": -1.34, "hydrogen_bonds_accepted": 1}, {"atoms": "Si2–F1", "group": "F", "length_ang": 1.631, "bond_order": 0.61, "charge": -0.59, "hydrogen_bonds_accepted": 0, "angle_from_the_leaving_atom": 119}, {"atoms": "Si2–F3", "group": "F", "length_ang": 1.684, "bond_order": 0.52, "charge": -0.62, "hydrogen_bonds_accepted": 0, "angle_from_the_leaving_atom": 94}, {"atoms": "Si2–F4", "group": "F", "length_ang": 1.627, "bond_order": 0.61, "charge": -0.59, "hydrogen_bonds_accepted": 0, "angle_from_the_leaving_atom": 122}, {"atoms": "Si2–F8", "group": "F", "length_ang": 1.759, "bond_order": 0.45, "charge": -0.6, "hydrogen_bonds_accepted": 1, "angle_from_the_leaving_atom": 90}], "other_changing_bonds": [{"atoms": "N5–H17", "length_ang": 2.0, "bond_order": 0.07}]}, {"point": "intermediate 2", "what": "an adduct", "molecules": "Si₃H₇NF₄ + H₂O", "free_energy_at_25_C_kJ_per_mol": {"ωB97M-V": -4.4, "PBE0-D3(BJ)": 1.4, "r²SCAN-D4": -6.8, "LC-ωPBE-D3(BJ)": -2.6, "CCSD(T)": 0.9, "ωB97M-V in C-PCM": -0.5}, "energy_without_thermal_terms_by_ωB97M-V_kJ_per_mol": -56.7, "centre": "Si2", "centre's_charge": 2.06, "centre's_neighbours": [{"atoms": "Si2–N5", "group": "NH(Si)(Si), which leaves", "length_ang": 1.952, "bond_order": 0.46, "charge": -1.12, "hydrogen_bonds_accepted": 0}, {"atoms": "Si2–F1", "group": "F", "length_ang": 1.654, "bond_order": 0.58, "charge": -0.61, "hydrogen_bonds_accepted": 0, "angle_from_the_leaving_atom": 179}, {"atoms": "Si2–F3", "group": "F", "length_ang": 1.624, "bond_order": 0.6, "charge": -0.58, "hydrogen_bonds_accepted": 0, "angle_from_the_leaving_atom": 88}, {"atoms": "Si2–F4", "group": "F", "length_ang": 1.625, "bond_order": 0.6, "charge": -0.58, "hydrogen_bonds_accepted": 0, "angle_from_the_leaving_atom": 88}, {"atoms": "Si2–F8", "group": "F", "length_ang": 1.619, "bond_order": 0.61, "charge": -0.59, "hydrogen_bonds_accepted": 0, "angle_from_the_leaving_atom": 88}], "imaginary_modes_counted_as_real_per_cm": ["34i"]}, {"point": "saddle 3", "what": "Between the two ends of its descents, Si2–O9 forms.", "unstable_mode_per_cm": "87i", "that_mode_mostly_changes": ["Si2–O9"], "free_energy_at_25_C_kJ_per_mol": {"ωB97M-V": 7.4, "PBE0-D3(BJ)": 18.3, "r²SCAN-D4": 7.4, "LC-ωPBE-D3(BJ)": 12.6, "CCSD(T)": 14.5, "ωB97M-V in C-PCM": 10.3}, "energy_without_thermal_terms_by_ωB97M-V_kJ_per_mol": -46.7, "centre": "Si2", "centre's_charge": 2.04, "centre's_neighbours": [{"atoms": "Si2–N5", "group": "NH(Si)(Si), which leaves", "length_ang": 1.958, "bond_order": 0.45, "charge": -1.1, "hydrogen_bonds_accepted": 0}, {"atoms": "Si2–F1", "group": "F", "length_ang": 1.62, "bond_order": 0.59, "charge": -0.59, "hydrogen_bonds_accepted": 0, "angle_from_the_leaving_atom": 91}, {"atoms": "Si2–F3", "group": "F", "length_ang": 1.628, "bond_order": 0.6, "charge": -0.59, "hydrogen_bonds_accepted": 0, "angle_from_the_leaving_atom": 87}, {"atoms": "Si2–F4", "group": "F", "length_ang": 1.633, "bond_order": 0.58, "charge": -0.58, "hydrogen_bonds_accepted": 0, "angle_from_the_leaving_atom": 87}, {"atoms": "Si2–F8", "group": "F", "length_ang": 1.652, "bond_order": 0.59, "charge": -0.61, "hydrogen_bonds_accepted": 0, "angle_from_the_leaving_atom": 173}, {"atoms": "Si2–O9", "group": "OH₂", "length_ang": 2.922, "bond_order": 0.06, "charge": -0.78, "hydrogen_bonds_accepted": 0, "angle_from_the_leaving_atom": 69}]}, {"point": "intermediate 3", "what": "an adduct", "molecules": "Si₃H₉NOF₄", "free_energy_at_25_C_kJ_per_mol": {"ωB97M-V": -17.3, "PBE0-D3(BJ)": -3.4, "r²SCAN-D4": -16.4, "LC-ωPBE-D3(BJ)": -13.8, "CCSD(T)": -5.0, "ωB97M-V in C-PCM": -7.9}, "energy_without_thermal_terms_by_ωB97M-V_kJ_per_mol": -86.4, "centre": "Si2", "centre's_charge": 1.98, "centre's_neighbours": [{"atoms": "Si2–N5", "group": "NH(Si)(Si), which leaves", "length_ang": 1.985, "bond_order": 0.43, "charge": -1.09, "hydrogen_bonds_accepted": 0}, {"atoms": "Si2–F1", "group": "F", "length_ang": 1.662, "bond_order": 0.54, "charge": -0.61, "hydrogen_bonds_accepted": 0, "angle_from_the_leaving_atom": 90}, {"atoms": "Si2–F3", "group": "F", "length_ang": 1.667, "bond_order": 0.53, "charge": -0.63, "hydrogen_bonds_accepted": 0, "angle_from_the_leaving_atom": 87}, {"atoms": "Si2–F4", "group": "F", "length_ang": 1.674, "bond_order": 0.52, "charge": -0.61, "hydrogen_bonds_accepted": 0, "angle_from_the_leaving_atom": 88}, {"atoms": "Si2–F8", "group": "F", "length_ang": 1.662, "bond_order": 0.56, "charge": -0.62, "hydrogen_bonds_accepted": 0, "angle_from_the_leaving_atom": 175}, {"atoms": "Si2–O9", "group": "OH₂", "length_ang": 1.943, "bond_order": 0.36, "charge": -0.67, "hydrogen_bonds_accepted": 0, "angle_from_the_leaving_atom": 86}]}, {"point": "held point 1", "what": "No lower saddle was found for this part, in which Si2–N5 breaks. In its place this is the structure relaxed with Si2–N5 held apart, from which DFT falls to the bonded side when it's let go.", "force_left_on_that_bond_eV_per_ang": 0.01, "free_energy_at_25_C_kJ_per_mol": {"ωB97M-V": -0.2, "PBE0-D3(BJ)": 10.0, "r²SCAN-D4": -3.5, "LC-ωPBE-D3(BJ)": 7.2, "CCSD(T)": 5.0, "ωB97M-V in C-PCM": 6.5}, "energy_without_thermal_terms_by_ωB97M-V_kJ_per_mol": -52.5, "centre": "Si2", "centre's_charge": 2.1, "centre's_neighbours": [{"atoms": "Si2–N5", "group": "NH(Si)(Si), which leaves", "length_ang": 3.42, "bond_order": 0, "charge": -1.18, "hydrogen_bonds_accepted": 0}, {"atoms": "Si2–F1", "group": "F", "length_ang": 1.637, "bond_order": 0.59, "charge": -0.61, "hydrogen_bonds_accepted": 0, "angle_from_the_leaving_atom": 88}, {"atoms": "Si2–F3", "group": "F", "length_ang": 1.61, "bond_order": 0.62, "charge": -0.58, "hydrogen_bonds_accepted": 0, "angle_from_the_leaving_atom": 68}, {"atoms": "Si2–F4", "group": "F", "length_ang": 1.606, "bond_order": 0.63, "charge": -0.58, "hydrogen_bonds_accepted": 0, "angle_from_the_leaving_atom": 175}, {"atoms": "Si2–F8", "group": "F", "length_ang": 1.61, "bond_order": 0.62, "charge": -0.58, "hydrogen_bonds_accepted": 0, "angle_from_the_leaving_atom": 66}, {"atoms": "Si2–O9", "group": "OH₂", "length_ang": 1.92, "bond_order": 0.38, "charge": -0.67, "hydrogen_bonds_accepted": 0, "angle_from_the_leaving_atom": 85}], "other_imaginary_modes_counted_as_real_per_cm": ["21i"]}, {"point": "the products' complex", "molecules": "SiHOF₄⁻ + Si₂H₈N⁺", "free_energy_at_25_C_kJ_per_mol": {"ωB97M-V": -33.2, "PBE0-D3(BJ)": -26.1, "r²SCAN-D4": -36.6, "LC-ωPBE-D3(BJ)": -30.6, "CCSD(T)": -27.1, "ωB97M-V in C-PCM": -29.8}, "energy_without_thermal_terms_by_ωB97M-V_kJ_per_mol": -94.5, "centre": "Si2", "centre's_charge": 2.06, "centre's_neighbours": [{"atoms": "Si2–N5", "group": "NH₂(Si)(Si), which leaves", "length_ang": 3.78, "bond_order": 0, "charge": -0.95, "hydrogen_bonds_accepted": 0}, {"atoms": "Si2–F1", "group": "F", "length_ang": 1.688, "bond_order": 0.53, "charge": -0.65, "hydrogen_bonds_accepted": 0}, {"atoms": "Si2–F3", "group": "F", "length_ang": 1.694, "bond_order": 0.5, "charge": -0.63, "hydrogen_bonds_accepted": 0}, {"atoms": "Si2–F4", "group": "F", "length_ang": 1.634, "bond_order": 0.6, "charge": -0.6, "hydrogen_bonds_accepted": 0}, {"atoms": "Si2–F8", "group": "F", "length_ang": 1.634, "bond_order": 0.6, "charge": -0.6, "hydrogen_bonds_accepted": 0}, {"atoms": "Si2–O9", "group": "OH", "length_ang": 1.67, "bond_order": 0.68, "charge": -0.88, "hydrogen_bonds_accepted": 1}]}], "barrier": {"at_25_C_kJ_per_mol": {"ωB97M-V": 59.8, "PBE0-D3(BJ)": 66.8, "r²SCAN-D4": 56.2, "LC-ωPBE-D3(BJ)": 63.5, "CCSD(T)": 71.7, "ωB97M-V in C-PCM": 78.7}, "range_over_the_methods_kJ_per_mol": 22.5, "that_range_as_percent_of_ωB97M-V's_barrier": 38, "by_ωB97M-V_it_runs": "from the separate reactants to saddle 2", "its_parts_by_ωB97M-V_kJ_per_mol": {"energy_in_a_vacuum": 64.0, "the_continuum": -66.7, "zero_point_energy": 13.0, "thermal_enthalpy": -2.9, "minus_T_times_entropy": 52.3}, "the_same_rise_by_the_structures'_B3LYP-D4_kJ_per_mol": 71.7}, "rates": [{"celsius": 25, "barrier_by_ωB97M-V_kJ_per_mol": 59.8, "log10_of_the_rate_per_second_with_1_mol_per_L_of_etchant": {"ωB97M-V": 2.3, "PBE0-D3(BJ)": 1.1, "r²SCAN-D4": 2.9, "LC-ωPBE-D3(BJ)": 1.7, "CCSD(T)": 0.2, "ωB97M-V in C-PCM": -1.0}, "log10_of_the_dilute_rate_constant_from_the_separate_reactants_by_ωB97M-V_L_per_mol_s": 2.3}, {"celsius": 80, "barrier_by_ωB97M-V_kJ_per_mol": 69.4, "log10_of_the_rate_per_second_with_1_mol_per_L_of_etchant": {"ωB97M-V": 2.6, "PBE0-D3(BJ)": 1.6, "r²SCAN-D4": 3.1, "LC-ωPBE-D3(BJ)": 2.1, "CCSD(T)": 0.8, "ωB97M-V in C-PCM": -0.2}}], "net_reaction": {"about": "That bond's reaction with the neutral reagent, between separate molecules in the continuum with no explicit water, each at 1 mol/L but for water, which is pure. Against eight measured equilibria, ωB97M-V's net reactions are 28 kJ/mol (109%) too favourable for the four in which HF replaces a borate's OH, and 6 (47%) off on average for the rest. Against the NBS tables (Wagman et al., J. Phys. Chem. Ref. Data 11, Suppl. 2, 1982), ωB97M-V in SMD hydrates a lone HF 14 kJ/mol (43%) too weakly, and a water 4 kJ/mol (16%) too strongly, which by itself makes the side with HF too high.", "smiles": "F + F[Si](F)(F)N([SiH3])[SiH3] >> F[Si](F)(F)F + [SiH3]N[SiH3]", "free_energy_at_25_C_kJ_per_mol": {"ωB97M-V": -50.0, "PBE0-D3(BJ)": -47.3, "r²SCAN-D4": -57.0, "LC-ωPBE-D3(BJ)": -43.2, "CCSD(T)": -53.4, "ωB97M-V in C-PCM": -51.4}, "energy_without_thermal_terms_by_ωB97M-V_kJ_per_mol": -40.1}, "other_saddles_or_held_points": {"about": "These are the structures' own B3LYP-D4 energies, with no thermal terms, above the reactants' complex. None is on the paths above.", "list": [{"between": ["the products' complex", "intermediate 2"], "is_a_saddle": true, "energy_kJ_per_mol": 3.1, "changing_bonds_ang": ["Si–N 2.90"]}, {"between": ["the reactants' complex", "an adduct"], "is_a_saddle": true, "energy_kJ_per_mol": 29.0, "changing_bonds_ang": ["Si–O 2.39"]}, {"between": ["an adduct", "an adduct"], "is_a_saddle": true, "energy_kJ_per_mol": 50.9, "changing_bonds_ang": ["N–H 1.22", "F–H 1.23", "F–H 1.56"]}, {"between": ["intermediate 3", "an adduct"], "is_a_saddle": true, "energy_kJ_per_mol": 62.1, "changing_bonds_ang": ["Si–F 2.20", "F–H 1.15", "O–H 1.24"]}]}, "starts_in_the_search": 14074, "series": ["Si–N(SiH₃)₂, with NH₂ or F on the centre, in which what changes is the number of F groups on the centre", "SiF₃ bound to N, in which what changes is the group that leaves", "SiF₃ bound to SiH₃ through a bridge, in which what changes is the bridge", "SiF₃–N(SiH₃)₂ with each etchant"], "structures_ang": {"the separate cluster": ["F -1.927 -1.935 0.408", "Si -1.650 -0.385 0.175", "F -2.467 0.034 -1.125", "F -2.358 0.335 1.406", "N -0.030 0.000 -0.006", "Si 1.137 -0.373 1.275", "Si 0.601 0.782 -1.466", "H 1.771 0.876 1.752", "H 2.174 -1.291 0.753", "H 0.373 -1.018 2.368", "H 2.046 0.982 -1.212", "H 0.401 -0.089 -2.646", "H -0.073 2.082 -1.682"], "the reactants' complex": ["F 2.237 1.252 1.395", "Si 1.891 0.230 0.231", "F 1.969 1.034 -1.141", "F 3.144 -0.759 0.140", "N 0.472 -0.629 0.482", "Si -0.741 -0.262 1.718", "Si 0.112 -2.042 -0.527", "F -0.206 2.437 0.208", "O -1.288 1.497 -1.799", "H -1.954 0.321 1.105", "H -1.112 -1.560 2.334", "H -0.166 0.642 2.733", "H 0.420 -3.293 0.202", "H -1.331 -2.004 -0.858", "H 0.940 -1.945 -1.750", "H -0.662 2.088 -0.600", "H -1.769 2.154 -2.328", "H -1.956 0.838 -1.545"], "saddle 1": ["F -0.343 2.362 0.249", "Si 0.883 1.351 0.028", "F 1.532 2.118 -1.261", "F 2.085 1.589 1.057", "N 0.618 -0.199 -0.602", "Si 0.688 -1.674 0.355", "Si 0.353 -0.375 -2.336", "F 0.027 0.534 1.865", "O -2.310 0.389 2.070", "H 1.717 -1.575 1.410", "H 1.083 -2.748 -0.591", "H -0.623 -2.039 0.939", "H -0.419 0.784 -2.837", "H -0.434 -1.614 -2.538", "H 1.628 -0.484 -3.084", "H -1.085 0.478 1.947", "H -2.677 -0.162 1.355", "H -2.723 1.265 1.974"], "intermediate 1": ["F -0.611 2.268 0.180", "Si 0.687 1.286 0.044", "F 1.165 2.078 -1.361", "F 2.025 1.787 0.826", "N 0.595 -0.264 -0.713", "Si 0.375 -1.723 0.235", "Si 0.751 -0.354 -2.459", "F 0.173 0.575 1.601", "O -2.113 0.557 2.544", "H 1.390 -1.848 1.307", "H 0.542 -2.878 -0.679", "H -0.979 -1.816 0.836", "H -0.219 0.530 -3.148", "H 0.445 -1.749 -2.859", "H 2.121 -0.041 -2.933", "H -1.165 0.584 2.133", "H -2.542 -0.282 2.276", "H -2.641 1.291 2.170"], "saddle 2": ["F 0.075 -0.376 2.615", "Si -0.853 -0.481 1.278", "F -0.704 -2.158 1.296", "F -2.465 -0.599 1.462", "N -0.101 -0.313 -0.300", "Si 0.913 -1.631 -0.897", "Si -0.949 0.644 -1.522", "F -1.043 1.265 1.372", "O 1.311 1.946 0.745", "H 1.698 -1.081 -2.029", "H 1.850 -2.058 0.165", "H 0.131 -2.788 -1.393", "H -2.402 0.665 -1.242", "H -0.709 -0.004 -2.833", "H -0.438 2.034 -1.569", "H 0.430 1.995 1.228", "H 1.220 1.093 0.229", "H 2.036 1.845 1.397"], "intermediate 2": ["F 2.601 -1.277 1.968", "Si 1.330 -0.657 1.112", "F 2.219 0.597 0.588", "F 0.423 -0.515 2.453", "N -0.176 0.087 0.116", "Si -1.770 -0.699 0.492", "Si -0.277 1.904 0.147", "F 1.215 -1.982 0.188", "O 0.332 -0.348 -2.632", "H -2.374 0.063 1.603", "H -1.526 -2.105 0.863", "H -2.591 -0.597 -0.731", "H -1.678 2.247 -0.184", "H 0.057 2.351 1.512", "H 0.646 2.431 -0.872", "H 0.035 -0.143 -0.890", "H 1.233 -0.069 -2.857", "H 0.301 -1.287 -2.876"], "saddle 3": ["F 1.390 -1.182 1.635", "Si 0.682 -1.440 0.201", "F -0.818 -2.038 0.408", "F 1.637 -0.876 -0.997", "N -0.143 0.335 0.248", "Si -0.918 0.772 1.838", "Si 0.909 1.689 -0.378", "F 1.279 -2.964 -0.026", "O -0.955 -1.002 -2.179", "H -2.038 1.682 1.527", "H 0.131 1.463 2.614", "H -1.384 -0.451 2.513", "H 0.253 2.936 0.076", "H 2.235 1.556 0.251", "H 0.936 1.626 -1.848", "H -0.600 -0.744 -3.043", "H -1.704 -1.583 -2.382", "H -0.892 0.219 -0.457"], "intermediate 3": ["F 0.922 -1.481 1.414", "Si 0.330 -1.393 -0.137", "F -1.202 -1.925 0.251", "F 1.716 -0.699 -0.767", "N -0.333 0.443 0.224", "Si -0.668 0.749 1.989", "Si 0.646 1.776 -0.538", "F 0.827 -2.920 -0.568", "O -0.397 -1.143 -1.921", "H -1.544 1.942 2.026", "H 0.623 1.052 2.633", "H -1.359 -0.406 2.583", "H -0.117 3.018 -0.277", "H 1.948 1.844 0.147", "H 0.745 1.545 -1.989", "H 0.243 -1.137 -2.656", "H -1.125 -1.739 -2.174", "H -1.254 0.473 -0.239"], "held point 1": ["F 2.333 -0.140 1.722", "Si 1.530 -1.223 0.794", "F 1.785 -0.399 -0.566", "F 2.556 -2.446 0.969", "N -0.857 1.175 0.298", "Si -2.045 0.254 -0.563", "Si 0.141 2.456 -0.305", "F 0.285 -1.324 1.808", "O 0.415 -2.304 -0.335", "H -2.375 -0.965 0.211", "H -3.315 0.999 -0.795", "H -1.492 -0.104 -1.891", "H 1.411 2.522 0.456", "H -0.506 3.795 -0.206", "H 0.406 2.185 -1.738", "H 0.733 -2.559 -1.220", "H -0.050 -3.070 0.046", "H -0.956 1.148 1.316"], "the products' complex": ["F 0.418 -2.045 3.292", "Si 0.805 -0.844 2.170", "F 1.187 0.363 1.045", "F 2.237 -1.571 1.871", "N -0.863 0.276 -1.031", "Si 0.251 -0.526 -2.250", "Si -0.533 2.036 -0.606", "F 0.793 0.278 3.359", "O -0.553 -1.182 1.259", "H -0.339 -1.848 -2.528", "H 0.252 0.360 -3.430", "H 1.569 -0.605 -1.601", "H -0.940 2.236 0.793", "H -1.386 2.795 -1.543", "H 0.894 2.281 -0.874", "H -1.128 -1.893 1.578", "H -0.826 -0.303 -0.143", "H -1.838 0.192 -1.360"]}, "run_times": ["search by a learned potential (OrbMol-v2) plus a model of solvation, 2 runs (13 to 18 atoms): 105 to 1,569 s each on 16 vCPUs (AMD EPYC).", "convergence of saddles, with the descents to their ends, by B3LYP-D4 in C-PCM water, in PySCF, 8 runs (18 atoms): 246 to 452 s each on 8 vCPUs (AMD EPYC, Intel Xeon).", "relaxation of the lowest candidates by B3LYP-D4 in C-PCM water, in PySCF, 6 runs (18 atoms): 40 to 338 s each on 8 vCPUs (AMD EPYC, Intel Xeon).", "vibrations by B3LYP-D4 in C-PCM water, in PySCF, 10 runs (13 to 18 atoms): 154 to 432 s each on 16 vCPUs (AMD EPYC, Intel Xeon).", "def2-TZVPD single points in PySCF, in four functionals in SMD water, and in ωB97M-V also in C-PCM and a vacuum, 16 runs (2 to 18 atoms): 11 to 468 s each on 4 vCPUs (AMD EPYC, Intel Xeon).", "relaxation of the lowest candidates by B3LYP-D4 in C-PCM water, in PySCF, 5 runs (2 to 13 atoms): 12 to 225 s each on 4 vCPUs (AMD EPYC, Intel Xeon).", "search by a learned potential (OrbMol-v2) plus a model of solvation, 4 runs (2 to 10 atoms): 11 to 243 s each on 4 vCPUs (AMD EPYC, Intel Xeon).", "vibrations by B3LYP-D4 in C-PCM water, in PySCF, 4 runs (2 to 10 atoms): 7 to 86 s each on 4 vCPUs (AMD EPYC)."]}